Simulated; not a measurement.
{"formula": "RaIF", "space_group": "P4/nmm", "property": "electric field gradients and quadrupole couplings", "method": {"name": "r²SCAN+rVV10", "program": "dft", "known_error": "In our tests on 74 crystals, 83 quadrupole couplings of various elements lay typically 10% from the measured ones, and within 25% four times in five, though small ones can be far off."}, "notes": ["The gradients are for atoms at rest. Vzz is the tensor's principal value of largest size. A coupling is the size of eQVzz/h, for the isotope's tabulated quadrupole moment Q (Stone, IAEA, INDC(NDS)-0833, 2021).", "Spin–orbit coupling is left out, which can move the gradients at and beside I. In our tests it moved some heavy elements' by next to nothing, and Bi's in Bi₂Se₃ by over half.", "We haven't compared a gradient at Ra with measurement, so the known error doesn't cover it.", "The remaining notes are on the crystal's structure and ground state.", "Nearly all the compounds of Ra from which the hull is built are copies of like elements' compounds, so a missing competing phase is likelier than usual.", "The gap of a halide in r²SCAN+rVV10 is typically 25 to 35% too narrow, by our tests.", "With spin–orbit coupling a gap in r²SCAN+rVV10 is usually too narrow, so it needn't be nearer the real one than the gap without."], "structure": {"origin_choice": 2, "cell": {"a": 4.811, "c": 7.912}, "sites": [["Ra", "2c", 0.25, 0.25, 0.1717], ["I", "2c", 0.25, 0.25, 0.6535], ["F", "2a", 0.75, 0.25, 0]], "relaxed_in": "r²SCAN+rVV10", "starting_structure": "a calculated one, made by putting other elements into a structure from the Materials Project or the Crystallography Open Database, with its cell estimated from like compounds, by learned potentials and a fit to DFT's volumes"}, "values": {"sites": {"Ra": {"Vzz_1e21_V_per_m2": 14.2, "asymmetry": 0.0}, "I": {"Vzz_1e21_V_per_m2": 0.152, "asymmetry": 0.0, "Vzz_axis": "along c (towards a neighbouring Ra)", "isotope": "127I", "quadrupole_coupling_size_MHz": 2.52, "highest_NQR_line_MHz": 0.757}, "F": {"Vzz_1e21_V_per_m2": -0.97, "asymmetry": 0.0}}}, "ground_state": {"method": "r²SCAN+rVV10", "program": "dft", "energy_above_hull_meV_per_atom": 0, "magnetic_order": "none"}, "notes_on_the_results": {"notes": ["By Löwdin's projections, I's p orbital along the axis of Vzz holds 1.77 electrons, and the two across it 1.77 each on average. These counts move charge from anions to cations, so they compare only between sites with like neighbours, and to about 0.03 electron. In our tests an imbalance of under 0.2 electron followed the gradient poorly."]}, "run_times": {"this_property": ["r²SCAN+rVV10 single point with electric field gradients (6 atoms, 192 k-points): 10 s on 4 vCPUs (AMD EPYC).", "r²SCAN+rVV10 single point (6 atoms, 192 k-points): 36 s on 4 vCPUs (Intel Xeon).", "Together these used 3.1 vCPU-minutes."]}}